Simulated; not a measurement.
{"formula": "BaGe2P2", "space_group": "P4_2mc", "property": "refractive index and optical absorption", "method": {"name": "r²SCAN by independent particles, moved to HSE06's gap, without excitons, local fields, phonons or spin–orbit coupling", "program": "dft", "known_error": "In our tests on 54 crystals with direct gaps over 1.2 eV, it missed the refractive index measured below the gap by 3% on average, while Abbe numbers were about a quarter too high, and absorption near the edge was often only half the measured."}, "notes": ["The onsets share the error of HSE06's gap. In our tests on 150 semiconductors to which it gave 1 to 4 eV, HSE06 missed the measured gap by 0.3 eV on average, and was up to about 1 eV too narrow in ionic ones."], "caution": "Some of these results are doubtful; see the notes after them.", "values": {"refractive_index_at_long_wavelengths": 3.25, "electronic_permittivity": 10.6, "refractive_index_at_589_nm": 4.17, "refractive_index_at_589_nm_by_polarisation": {"across c": 4.27, "along c": 3.97}, "birefringence_at_long_wavelengths": 0.201, "birefringence_at_589_nm": 0.306, "abbe_number": null, "onset_of_direct_absorption_at_1_per_μm_eV": 1.84, "onset_above_band_gap_eV": 0.59, "onset_of_direct_absorption_at_10_per_μm_eV": 2.09, "direct_absorption_at_589_nm_per_μm": 10, "efficiency_of_an_ideal_solar_cell_0.5_μm_thick_by_direct_absorption_percent": 16.4}, "structure": {"cell": {"a": 7.66, "c": 8.538}, "sites": [["Ba", "2a", 0, 0, 0], ["Ba", "2c", 0, 0.5, 0.0291], ["Ge", "4e", 0.1666, 0.5, 0.6174], ["Ge", "4e", 0.3321, 0.5, 0.369], ["P", "8f", 0.2348, 0.2503, 0.7589]], "relaxed_in": "r²SCAN", "starting_structure": "a measured one from the Crystallography Open Database"}, "ground_state": {"method": "r²SCAN", "program": "dft", "energy_above_hull_meV_per_atom": 0, "magnetic_order": "none"}, "notes_on_the_results": {"notes": ["Every transition is moved up by 0.39 eV, which makes the least direct gap 1.35 eV, as in HSE06. The band gap in HSE06 is 1.25 eV, and without phonons nothing is absorbed between the two.", "The transition across r²SCAN's least direct gap, at Γ, is forbidden or nearly so: its Kane energy 2|p|²/m is under 0.01 eV. The first transition at that point whose mean Kane energy is 1 eV or more lies 0.70 eV higher.", "Direct absorption that is under 1 per μm, but can still matter in a thick piece, begins at the least direct gap of 1.35 eV.", "The polarisations' onsets lie close together: their spread, from where one reaches 1 per μm to where all do, is 0.04 eV.", "Up to 8 eV, the mean ε₂, smoothed, has peaks of 11 at 2.6 eV, 14 at 4.3 eV and 14 at 5.3 eV.", "Light of 589 nm lies above the direct gap, so the index there is the real part of a complex one, which we haven't tested and which can change fast with the wavelength. The mean index rises by 0.1618 from 656 to 486 nm, for an Abbe number of 19.6, which doesn't count, since the crystal absorbs at or near those wavelengths.", "Sunlight (AM1.5G) offers 37.4 mA/cm² above the band gap of 1.25 eV, of which a film 500 nm thick on a mirror, with no reflection at its front, absorbs 19.0. With only the radiative loss of a perfect absorber with that gap, a film's efficiency would be 16.4%.", "The remaining notes are on the crystal's structure and ground state.", "At its size, the gap in r²SCAN is typically 20 to 40% too narrow, by our tests, and can be under half the real one."]}, "run_times": {"this_property": ["HSE06 single point with band energies (20 atoms, 32 k-points, bands at 2 k-points): 66 s on 32 vCPUs (AMD EPYC).", "r²SCAN single point with independent-particle optics, 2 runs (20 atoms, 64 k-points): 48 s (1 k-point for the optics, 50 empty bands) and 20 min (111 empty bands) on 4 vCPUs (AMD EPYC).", "Together these used 2.0 vCPU-hours."]}}